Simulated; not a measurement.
{"material": "PtAl₂ on ZnSe(001)", "family": "metallic compounds on III–V and II–VI semiconductors", "design": {"semiconductor": "ZnSe", "face": "(001)", "contact": "PtAl2"}, "name": "PtAl₂ on ZnSe(001)", "semiconductor": "ZnSe", "semiconductor_face": "(001)", "contact": "PtAl2", "contact_structure": "relaxed from COD 9009032", "contact_space_group": "Fm-3m", "spin": "none, so any magnetic order is left out", "terminating_element": null, "segregated_element": null, "method": "Periodic cells of alternating semiconductor and contact, each with two interfaces and its own orientation of the contact, which takes the strain. The learned potential PET-MAD chose each cell's endings and arrangement. Our DFT code then relaxed all but the semiconductor's middle in r²SCAN (PAW, 480 eV). A barrier joins r²SCAN's Fermi level to the bulk's HSE06 band edges through the electrostatic potential in that middle, with spin–orbit coupling in the valence edge. It and the interface energy are means of the cell's two interfaces. The interface energy is against the bulk semiconductor and the strained contact, whose strain energy is the learned potential's, at the chemical potentials given, which are in the middle of any range that is left free, and against the pure element for any added atoms. That with no reservoir has each cell at the potentials that favour it least, of those that the two crystals allow. A relaxation has settled once its forces are under 0.12 eV/Å and the next step promises under 0.03 eV, or once they are under 0.35 eV/Å and two steps have gained under 0.03 eV.", "check_against_measurements": {"summary": "This method failed its comparison with measurements on such contacts. Against 47 published barriers of cleanly laid contacts on III–V crystals, nearly all pure metals and two on an antimony-covered face, it was 0.30 eV off (root mean square), and 0.19 eV too low on average. The difference between two contacts on one crystal was 0.22 eV off, which is worse than the 0.17 eV of predicting none, though the difference between two semiconductors under one metal did beat that. These compounds, the ordered alloys and interface energies are unchecked. So these values are this method's, and aren't known to be a real contact's.", "properties": {}}, "notes": ["every interface is clean and at 0 K; the search lets the outer 3 to 4 Å of each crystal mix, which for a reactive metal can take up most or all of the contact, as that may be only 11 Å thick", "the search is short and can miss the lowest arrangement, and the barriers have no image lowering or band bending", "the k-mesh is shifted to leave out the zone's centre, so states at a band's very edge aren't sampled; a negative barrier means that the Fermi level lies in the band, and its size is rough", "VASP supplied the band edges' small steps from the k-mesh to the true extrema, and the spin–orbit shift", "the comparison with measurements above has no II–VI crystal; in a separate one, electron barriers on ZnS, ZnTe and CdTe were nearly 0.4 eV too low"], "caution": "Some of these results are doubtful; see the notes after them.", "electron_barrier_eV": 0.97, "hole_barrier_eV": 1.32, "hse06_band_gap_eV": 2.29, "interface_energy_J_per_m2": 0.89, "interface_energy_with_no_reservoir_J_per_m2": 1.63, "values_are": "means over the cells", "cells_without_a_result": 0, "barrier_standard_error_eV": 0.13, "barrier_standard_error_is": "from these cells' scatter", "chemical_potentials_against_the_elements_eV": {"Zn": -0.85, "Se": -0.85, "Pt": -1.45, "Al": -0.73}, "cells": [{"contact_face": "(110)", "contact_strains_percent": [1.8, -4.0], "area_angstrom2": 96.3, "formula": "Al54Pt28Se52Zn47", "electron_barrier_eV": 1.05, "hole_barrier_eV": 1.24, "interface_energy_J_per_m2": 0.84, "rough_electron_barriers_at_the_semiconductors_upper_and_lower_faces_from_the_field_in_its_middle_eV": [1.24, 0.85], "k_mesh": [4, 2, 1], "largest_force_eV_per_angstrom": 0.102, "relaxation_settled": true, "thickest_mixed_layer_angstrom": 0.0, "contact_atoms": 82, "contact_atoms_over_3.6_angstrom_from_the_semiconductors": 64, "structure_from_the_learned_potential": {"lattice_angstrom": [[8.015, 0.0, 0.0], [0.0, 12.022, 0.0], [2.034, 1.62, 38.711]], "species": ["Al", "Al", "Al", "Al", "Pt", "Pt", "Pt", "Pt", "Al", "Al", "Al", "Al", "Pt", "Pt", "Al", "Al", "Al", "Al", "Al", "Al", "Al", "Al", "Pt", "Pt", "Se", "Se", "Se", "Se", "Zn", "Zn", "Zn", "Zn", "Zn", "Zn", "Se", "Se", "Se", "Se", "Se", "Se", "Zn", "Zn", "Zn", "Zn", "Zn", "Zn", "Se", "Se", "Se", "Se", "Se", "Se", "Zn", "Zn", "Zn", "Zn", "Zn", "Zn", "Se", "Se", "Se", "Se", "Se", "Se", "Zn", "Zn", "Zn", "Zn", "Zn", "Zn", "Se", "Se", "Se", "Se", "Se", "Se", "Zn", "Zn", "Zn", "Zn", "Zn", "Zn", "Se", "Se", "Se", "Se", "Se", "Se", "Zn", "Zn", "Zn", "Zn", "Zn", "Zn", "Se", "Se", "Se", "Se", "Se", "Se", "Zn", "Zn", "Zn", "Zn", "Zn", "Zn", "Se", "Se", "Se", "Se", "Se", "Se", "Zn", "Zn", "Zn", "Zn", "Zn", "Se", "Se", "Se", "Se", "Se", "Se", "Al", "Al", "Al", "Al", "Al", "Al", "Pt", "Pt", "Pt", "Pt", "Pt", "Pt", "Al", "Al", "Al", "Pt", "Pt", "Al", "Al", "Al", "Al", "Al", "Al", "Al", "Al", "Al", "Al", "Al", "Al", "Al", "Pt", "Pt", "Pt", "Pt", "Al", "Al", "Al", "Al", "Al", "Al", "Al", "Al", "Pt", "Pt", "Pt", "Pt", "Al", "Al", "Al", "Al", "Al", "Al", "Al", "Al", "Pt", "Pt", "Pt", "Pt"], "cartesian_positions_angstrom": [[6.022, 9.572, -15.278], [2.015, 9.572, -15.278], [2.015, 6.451, -15.267], [6.022, 6.451, -15.267], [8.025, 4.938, -15.082], [4.018, 4.937, -15.082], [4.017, 11.081, -15.1], [8.024, 11.081, -15.1], [6.021, 3.385, -15.019], [2.014, 3.385, -15.019], [2.013, 0.609, -15.016], [6.02, 0.609, -15.016], [6.02, 8.019, -13.359], [2.013, 8.019, -13.359], [8.024, 6.585, -13.204], [4.017, 6.585, -13.204], [4.018, 9.451, -13.208], [0.011, 9.451, -13.208], [0.008, 3.523, -12.863], [4.016, 3.523, -12.863], [8.023, 0.483, -12.879], [4.015, 0.483, -12.879], [2.011, 2.002, -12.84], [6.018, 2.002, -12.84], [0.0, 5.43, -11.106], [4.008, 5.43, -11.106], [4.009, 10.603, -11.113], [8.016, 10.603, -11.113], [2.004, 2.0, -10.344], [6.012, 2.0, -10.344], [2.003, 10.155, -9.761], [6.01, 10.155, -9.761], [6.009, 5.875, -9.753], [2.002, 5.875, -9.753], [6.012, 8.016, -8.576], [2.005, 8.016, -8.576], [2.005, 0.181, -8.487], [6.012, 3.824, -8.485], [6.012, 0.181, -8.487], [2.005, 3.824, -8.485], [4.009, 8.016, -7.098], [0.002, 8.016, -7.098], [4.009, 0.055, -7.079], [8.016, 0.055, -7.079], [4.009, 3.951, -7.078], [0.001, 3.951, -7.078], [4.007, 2.002, -5.62], [4.007, 5.999, -5.705], [4.007, 10.031, -5.705], [-0.0, 2.002, -5.62], [0.0, 5.999, -5.705], [0.0, 10.031, -5.705], [6.011, 10.018, -4.25], [6.011, 2.004, -4.25], [6.011, 6.011, -4.25], [2.004, 10.018, -4.25], [2.004, 2.004, -4.25], [2.004, 6.011, -4.25], [6.011, 12.022, -2.834], [6.011, 4.007, -2.834], [6.011, 8.014, -2.834], [2.004, 12.022, -2.834], [2.004, 4.007, -2.834], [2.004, 8.014, -2.834], [0.0, 8.014, -1.417], [0.0, 0.0, -1.417], [0.0, 4.007, -1.417], [4.007, 8.014, -1.417], [4.007, 0.0, -1.417], [4.007, 4.007, -1.417], [0.0, 10.018, 0.0], [0.0, 2.004, 0.0], [0.0, 6.011, 0.0], [4.007, 10.018, 0.0], [4.007, 2.004, 0.0], [4.007, 6.011, 0.0], [2.004, 6.011, 1.417], [2.004, 10.018, 1.417], [2.004, 2.004, 1.417], [6.011, 6.011, 1.417], [6.011, 10.018, 1.417], [6.011, 2.004, 1.417], [2.004, 8.014, 2.834], [2.004, 12.022, 2.834], [2.004, 4.007, 2.834], [6.011, 8.014, 2.834], [6.011, 12.022, 2.834], [6.011, 4.007, 2.834], [4.007, 4.007, 4.25], [4.007, 8.014, 4.25], [4.007, 0.0, 4.25], [0.0, 4.007, 4.25], [0.0, 8.014, 4.25], [0.0, 0.0, 4.25], [4.004, 6.024, 5.674], [4.008, 10.007, 5.663], [4.008, 2.001, 5.668], [-0.002, 6.023, 5.678], [0.001, 10.01, 5.665], [-0.0, 2.002, 5.667], [6.012, 2.024, 7.065], [2.004, 2.025, 7.064], [6.006, 9.857, 7.078], [2.011, 9.86, 7.078], [2.008, 6.164, 7.108], [6.002, 6.162, 7.104], [6.024, 11.976, 8.423], [2.007, 11.979, 8.424], [1.994, 4.051, 8.444], [6.002, 4.051, 8.443], [6.176, 8.029, 8.659], [1.838, 8.034, 8.661], [4.008, 8.022, 9.587], [0.01, 11.792, 9.773], [4.017, 11.854, 9.753], [3.997, 4.059, 9.806], [8.005, 4.071, 9.814], [3.995, 1.944, 11.144], [8.008, 1.924, 11.128], [4.007, 6.025, 11.352], [4.029, 10.14, 11.483], [0.025, 10.135, 11.525], [-0.001, 5.923, 11.437], [1.999, 10.704, 12.927], [6.07, 10.704, 12.927], [2.003, 2.118, 12.844], [6.073, 2.129, 12.846], [6.014, 5.449, 12.987], [2.065, 5.459, 12.985], [0.062, 3.81, 13.095], [4.06, 3.729, 13.131], [2.045, 0.54, 14.757], [6.052, 0.544, 14.754], [2.043, 9.627, 15.134], [6.053, 9.626, 15.133], [4.051, 8.172, 14.861], [0.043, 8.164, 14.864], [0.044, 2.19, 15.008], [6.048, 6.726, 15.127], [2.052, 6.729, 15.127], [4.048, 2.16, 15.043], [4.05, 5.133, 15.155], [4.049, 11.197, 15.222], [0.041, 11.213, 15.244], [0.046, 5.147, 15.163], [2.041, 2.004, 17.086], [2.044, 8.061, 17.355], [6.061, 2.005, 17.085], [6.054, 8.06, 17.354], [6.048, 11.211, 17.271], [6.053, 5.165, 17.201], [2.049, 11.211, 17.271], [2.049, 5.166, 17.202], [0.04, 9.636, 17.293], [0.044, 3.579, 17.184], [4.048, 9.633, 17.294], [4.05, 3.577, 17.186], [0.042, 11.083, 19.346], [0.042, 5.018, 19.332], [4.049, 11.083, 19.347], [4.05, 5.018, 19.334], [4.049, 8.146, 19.367], [4.048, 2.181, 19.322], [0.042, 8.147, 19.367], [0.04, 2.182, 19.323], [6.052, 6.562, 19.375], [6.052, 0.643, 19.309], [2.045, 6.563, 19.376], [2.044, 0.642, 19.31], [6.052, 8.053, 21.451], [6.053, 2.057, 21.458], [2.045, 8.054, 21.452], [2.045, 2.057, 21.459], [2.045, 5.151, 21.498], [2.044, 11.206, 21.43], [6.052, 5.151, 21.498], [6.051, 11.206, 21.43], [4.049, 3.603, 21.495], [4.048, 9.628, 21.445], [0.042, 3.604, 21.495], [0.04, 9.628, 21.445]]}, "structure_relaxed_in_r2scan": {"lattice_angstrom": [[8.015, 0.0, 0.0], [0.0, 12.022, 0.0], [2.033, 1.543, 38.701]], "species": ["Al", "Al", "Al", "Al", "Pt", "Pt", "Pt", "Pt", "Al", "Al", "Al", "Al", "Pt", "Pt", "Al", "Al", "Al", "Al", "Al", "Al", "Al", "Al", "Pt", "Pt", "Se", "Se", "Se", "Se", "Zn", "Zn", "Zn", "Zn", "Zn", "Zn", "Se", "Se", "Se", "Se", "Se", "Se", "Zn", "Zn", "Zn", "Zn", "Zn", "Zn", "Se", "Se", "Se", "Se", "Se", "Se", "Zn", "Zn", "Zn", "Zn", "Zn", "Zn", "Se", "Se", "Se", "Se", "Se", "Se", "Zn", "Zn", "Zn", "Zn", "Zn", "Zn", "Se", "Se", "Se", "Se", "Se", "Se", "Zn", "Zn", "Zn", "Zn", "Zn", "Zn", "Se", "Se", "Se", "Se", "Se", "Se", "Zn", "Zn", "Zn", "Zn", "Zn", "Zn", "Se", "Se", "Se", "Se", "Se", "Se", "Zn", "Zn", "Zn", "Zn", "Zn", "Zn", "Se", "Se", "Se", "Se", "Se", "Se", "Zn", "Zn", "Zn", "Zn", "Zn", "Se", "Se", "Se", "Se", "Se", "Se", "Al", "Al", "Al", "Al", "Al", "Al", "Pt", "Pt", "Pt", "Pt", "Pt", "Pt", "Al", "Al", "Al", "Pt", "Pt", "Al", "Al", "Al", "Al", "Al", "Al", "Al", "Al", "Al", "Al", "Al", "Al", "Al", "Pt", "Pt", "Pt", "Pt", "Al", "Al", "Al", "Al", "Al", "Al", "Al", "Al", "Pt", "Pt", "Pt", "Pt", "Al", "Al", "Al", "Al", "Al", "Al", "Al", "Al", "Pt", "Pt", "Pt", "Pt"], "cartesian_positions_angstrom": [[6.019, 9.588, -15.229], [2.012, 9.589, -15.227], [2.012, 6.497, -15.238], [6.019, 6.494, -15.237], [8.024, 4.972, -15.096], [4.015, 4.972, -15.096], [4.016, 11.109, -15.083], [8.023, 11.108, -15.083], [6.019, 3.408, -15.006], [2.012, 3.407, -15.007], [2.012, 0.638, -15.032], [6.019, 0.64, -15.032], [6.018, 8.023, -13.311], [2.011, 8.023, -13.308], [8.021, 6.573, -13.182], [4.016, 6.573, -13.182], [4.016, 9.472, -13.201], [0.006, 9.471, -13.201], [0.006, 3.533, -12.911], [4.015, 3.533, -12.912], [8.022, 0.482, -12.862], [4.014, 0.482, -12.862], [2.01, 2.003, -12.878], [6.018, 2.004, -12.877], [0.002, 5.381, -11.106], [4.01, 5.381, -11.106], [4.009, 10.612, -11.099], [8.017, 10.612, -11.099], [2.007, 1.97, -10.369], [6.014, 1.969, -10.37], [2.005, 10.152, -9.752], [6.012, 10.152, -9.753], [6.012, 5.845, -9.757], [2.005, 5.845, -9.758], [6.013, 7.998, -8.59], [2.005, 7.998, -8.59], [2.005, 0.175, -8.472], [6.012, 3.799, -8.481], [6.012, 0.175, -8.472], [2.005, 3.799, -8.481], [4.009, 8.005, -7.108], [0.002, 8.005, -7.108], [4.009, 0.052, -7.071], [8.016, 0.052, -7.071], [4.009, 3.94, -7.079], [0.001, 3.94, -7.079], [4.007, 1.999, -5.607], [4.008, 5.994, -5.705], [4.008, 10.019, -5.704], [0.0, 1.999, -5.607], [0.0, 5.994, -5.705], [0.0, 10.019, -5.705], [6.011, 10.018, -4.25], [6.011, 2.004, -4.25], [6.011, 6.011, -4.25], [2.004, 10.018, -4.25], [2.004, 2.004, -4.25], [2.004, 6.011, -4.25], [6.011, 12.022, -2.834], [6.011, 4.007, -2.834], [6.011, 8.014, -2.834], [2.004, 12.022, -2.834], [2.004, 4.007, -2.834], [2.004, 8.014, -2.834], [0.0, 8.014, -1.417], [0.0, 0.0, -1.417], [0.0, 4.007, -1.417], [4.007, 8.014, -1.417], [4.007, 0.0, -1.417], [4.007, 4.007, -1.417], [0.0, 10.018, 0.0], [0.0, 2.004, 0.0], [0.0, 6.011, 0.0], [4.007, 10.018, 0.0], [4.007, 2.004, 0.0], [4.007, 6.011, 0.0], [2.004, 6.011, 1.417], [2.004, 10.018, 1.417], [2.004, 2.004, 1.417], [6.011, 6.011, 1.417], [6.011, 10.018, 1.417], [6.011, 2.004, 1.417], [2.004, 8.014, 2.834], [2.004, 12.022, 2.834], [2.004, 4.007, 2.834], [6.011, 8.014, 2.834], [6.011, 12.022, 2.834], [6.011, 4.007, 2.834], [4.007, 4.007, 4.25], [4.007, 8.014, 4.25], [4.007, 0.0, 4.25], [0.0, 4.007, 4.25], [0.0, 8.014, 4.25], [0.0, 0.0, 4.25], [4.01, 6.025, 5.671], [4.012, 10.007, 5.662], [4.013, 2.004, 5.666], [0.004, 6.025, 5.672], [0.005, 10.008, 5.662], [0.006, 2.005, 5.663], [6.02, 2.028, 7.072], [2.008, 2.028, 7.071], [6.011, 9.865, 7.083], [2.015, 9.865, 7.085], [2.014, 6.168, 7.107], [6.008, 6.167, 7.105], [6.031, 11.98, 8.424], [2.013, 11.981, 8.424], [2.013, 4.062, 8.442], [6.024, 4.062, 8.442], [6.184, 8.032, 8.655], [1.844, 8.032, 8.658], [4.015, 8.037, 9.569], [0.016, 11.824, 9.789], [4.023, 11.87, 9.761], [4.019, 4.063, 9.812], [8.026, 4.096, 9.826], [4.042, 1.948, 11.152], [8.049, 1.958, 11.143], [4.033, 6.0, 11.396], [4.032, 10.16, 11.5], [0.026, 10.169, 11.546], [0.028, 5.964, 11.45], [2.002, 10.776, 12.926], [6.07, 10.775, 12.927], [2.018, 2.15, 12.862], [6.054, 2.149, 12.864], [6.044, 5.403, 13.0], [2.023, 5.402, 13.0], [0.017, 3.79, 13.116], [4.026, 3.78, 13.113], [2.042, 0.568, 14.793], [6.036, 0.566, 14.794], [2.035, 9.623, 15.107], [6.047, 9.623, 15.108], [4.04, 8.167, 14.812], [0.033, 8.166, 14.796], [0.031, 2.186, 15.024], [6.043, 6.712, 15.128], [2.036, 6.712, 15.129], [4.038, 2.187, 15.034], [4.038, 5.151, 15.156], [4.04, 11.19, 15.187], [0.033, 11.21, 15.209], [0.031, 5.147, 15.169], [2.037, 2.01, 17.106], [2.037, 8.069, 17.334], [6.047, 2.01, 17.106], [6.05, 8.068, 17.334], [6.041, 11.228, 17.233], [6.045, 5.163, 17.177], [2.044, 11.228, 17.233], [2.038, 5.163, 17.177], [0.035, 9.633, 17.24], [0.035, 3.587, 17.191], [4.043, 9.627, 17.24], [4.042, 3.588, 17.184], [0.037, 11.043, 19.334], [0.037, 5.009, 19.338], [4.045, 11.042, 19.334], [4.045, 5.008, 19.337], [4.045, 8.163, 19.34], [4.045, 2.168, 19.312], [0.037, 8.163, 19.339], [0.037, 2.164, 19.316], [6.048, 6.568, 19.354], [6.048, 0.618, 19.312], [2.042, 6.568, 19.354], [2.042, 0.618, 19.312], [6.049, 8.028, 21.461], [6.05, 2.007, 21.473], [2.042, 8.028, 21.461], [2.042, 2.007, 21.473], [2.043, 5.143, 21.479], [2.042, 11.187, 21.433], [6.048, 5.143, 21.479], [6.049, 11.187, 21.433], [4.046, 3.577, 21.485], [4.046, 9.605, 21.468], [0.039, 3.579, 21.485], [0.038, 9.602, 21.468]]}}, {"contact_face": "(100)", "contact_strains_percent": [-4.0, -4.0], "area_angstrom2": 64.2, "formula": "Al32Pt20Se36Zn32", "electron_barrier_eV": 1.25, "hole_barrier_eV": 1.04, "interface_energy_J_per_m2": 0.73, "k_mesh": [4, 4, 1], "largest_force_eV_per_angstrom": 0.03, "relaxation_settled": true, "thickest_mixed_layer_angstrom": 0.0, "contact_atoms": 52, "contact_atoms_over_3.6_angstrom_from_the_semiconductors": 36, "structure_from_the_learned_potential": {"lattice_angstrom": [[8.015, 0.0, 0.0], [0.0, 8.015, 0.0], [1.999, 2.005, 38.269]], "species": ["Pt", "Pt", "Pt", "Pt", "Al", "Al", "Al", "Al", "Al", "Al", "Al", "Al", "Pt", "Pt", "Pt", "Pt", "Se", "Se", "Se", "Se", "Zn", "Zn", "Zn", "Zn", "Se", "Se", "Se", "Se", "Zn", "Zn", "Zn", "Zn", "Se", "Se", "Se", "Se", "Zn", "Zn", "Zn", "Zn", "Se", "Se", "Se", "Se", "Zn", "Zn", "Zn", "Zn", "Se", "Se", "Se", "Se", "Zn", "Zn", "Zn", "Zn", "Se", "Se", "Se", "Se", "Zn", "Zn", "Zn", "Zn", "Se", "Se", "Se", "Se", "Zn", "Zn", "Zn", "Zn", "Se", "Se", "Se", "Se", "Zn", "Zn", "Zn", "Zn", "Se", "Se", "Se", "Se", "Pt", "Pt", "Pt", "Pt", "Al", "Al", "Al", "Al", "Al", "Al", "Al", "Al", "Pt", "Pt", "Pt", "Pt", "Al", "Al", "Al", "Al", "Al", "Al", "Al", "Al", "Pt", "Pt", "Pt", "Pt", "Al", "Al", "Al", "Al", "Al", "Al", "Al", "Al"], "cartesian_positions_angstrom": [[6.017, 6.008, -16.015], [2.01, 2.001, -16.015], [6.017, 2.001, -16.015], [2.01, 6.008, -16.015], [2.008, 8.012, -14.42], [6.016, 8.012, -14.42], [6.015, 4.005, -14.42], [2.008, 4.005, -14.42], [4.013, 6.008, -14.408], [8.02, 2.0, -14.408], [4.013, 2.001, -14.407], [8.02, 6.008, -14.407], [8.019, 8.012, -12.953], [4.012, 8.011, -12.954], [8.019, 4.004, -12.954], [4.012, 4.005, -12.954], [4.008, 2.003, -11.331], [0.001, 6.01, -11.329], [8.015, 2.003, -11.329], [4.008, 6.01, -11.329], [2.006, 2.003, -9.922], [6.012, 2.003, -9.922], [6.012, 6.011, -9.921], [2.005, 6.011, -9.921], [6.013, 4.007, -8.502], [6.013, 8.015, -8.502], [2.005, 4.006, -8.502], [2.005, 8.016, -8.502], [4.009, 4.008, -7.087], [4.009, 0.001, -7.086], [0.002, 4.009, -7.086], [0.002, 0.0, -7.086], [4.007, 6.011, -5.661], [4.007, 2.004, -5.661], [-0.0, 6.012, -5.66], [0.0, 2.004, -5.661], [6.011, 2.004, -4.25], [6.011, 6.011, -4.25], [2.004, 2.004, -4.25], [2.004, 6.011, -4.25], [6.011, 4.007, -2.834], [6.011, 8.014, -2.834], [2.004, 4.007, -2.834], [2.004, 8.014, -2.834], [0.0, 8.014, -1.417], [0.0, 4.007, -1.417], [4.007, 8.014, -1.417], [4.007, 4.007, -1.417], [0.0, 2.004, 0.0], [0.0, 6.011, 0.0], [4.007, 2.004, 0.0], [4.007, 6.011, 0.0], [2.004, 6.011, 1.417], [2.004, 2.004, 1.417], [6.011, 6.011, 1.417], [6.011, 2.004, 1.417], [2.004, 8.014, 2.834], [2.004, 4.007, 2.834], [6.011, 8.014, 2.834], [6.011, 4.007, 2.834], [4.007, 4.007, 4.25], [4.007, 8.014, 4.25], [0.0, 4.007, 4.25], [0.0, 0.0, 4.25], [4.005, 6.011, 5.661], [4.004, 2.004, 5.661], [-0.002, 6.011, 5.661], [-0.002, 2.003, 5.66], [6.009, 6.011, 7.086], [6.009, 2.004, 7.085], [2.002, 6.011, 7.086], [2.001, 2.004, 7.086], [6.007, 4.007, 8.502], [6.007, 0.0, 8.502], [2.0, 0.0, 8.503], [2.0, 4.007, 8.503], [-0.003, 0.005, 9.923], [4.004, 0.004, 9.923], [-0.003, 4.012, 9.923], [4.004, 4.012, 9.923], [4.009, 2.007, 11.332], [0.003, 6.014, 11.332], [0.002, 2.007, 11.332], [4.008, 6.014, 11.333], [6.013, 1.998, 12.956], [6.013, 6.005, 12.956], [2.006, 1.998, 12.956], [2.006, 6.005, 12.957], [4.011, 1.996, 14.411], [0.004, 1.996, 14.411], [0.003, 6.003, 14.411], [4.011, 6.003, 14.411], [6.015, 4.002, 14.42], [6.015, -0.006, 14.42], [2.008, 4.002, 14.42], [2.008, -0.006, 14.42], [0.004, -0.006, 16.02], [4.011, 4.001, 16.02], [4.011, -0.006, 16.02], [0.004, 4.001, 16.02], [4.011, 6.006, 17.568], [4.011, 1.999, 17.568], [0.003, 6.006, 17.568], [0.003, 1.999, 17.568], [6.014, 4.003, 17.58], [6.014, -0.004, 17.58], [2.007, 4.003, 17.58], [2.007, -0.004, 17.58], [2.006, 1.999, 19.138], [2.006, 6.006, 19.138], [6.014, 1.999, 19.138], [6.014, 6.006, 19.138], [2.006, 4.004, 20.702], [2.006, -0.004, 20.702], [6.014, 4.004, 20.702], [6.014, -0.004, 20.702], [4.01, 2.002, 20.693], [4.01, 6.009, 20.693], [0.003, 2.002, 20.693], [0.003, 6.009, 20.693]]}, "structure_relaxed_in_r2scan": {"lattice_angstrom": [[8.015, 0.0, 0.0], [0.0, 8.015, 0.0], [2.002, 2.007, 38.312]], "species": ["Pt", "Pt", "Pt", "Pt", "Al", "Al", "Al", "Al", "Al", "Al", "Al", "Al", "Pt", "Pt", "Pt", "Pt", "Se", "Se", "Se", "Se", "Zn", "Zn", "Zn", "Zn", "Se", "Se", "Se", "Se", "Zn", "Zn", "Zn", "Zn", "Se", "Se", "Se", "Se", "Zn", "Zn", "Zn", "Zn", "Se", "Se", "Se", "Se", "Zn", "Zn", "Zn", "Zn", "Se", "Se", "Se", "Se", "Zn", "Zn", "Zn", "Zn", "Se", "Se", "Se", "Se", "Zn", "Zn", "Zn", "Zn", "Se", "Se", "Se", "Se", "Zn", "Zn", "Zn", "Zn", "Se", "Se", "Se", "Se", "Zn", "Zn", "Zn", "Zn", "Se", "Se", "Se", "Se", "Pt", "Pt", "Pt", "Pt", "Al", "Al", "Al", "Al", "Al", "Al", "Al", "Al", "Pt", "Pt", "Pt", "Pt", "Al", "Al", "Al", "Al", "Al", "Al", "Al", "Al", "Pt", "Pt", "Pt", "Pt", "Al", "Al", "Al", "Al", "Al", "Al", "Al", "Al"], "cartesian_positions_angstrom": [[6.017, 6.008, -16.023], [2.01, 2.001, -16.023], [6.017, 2.001, -16.023], [2.01, 6.008, -16.023], [2.009, 8.012, -14.474], [6.017, 8.012, -14.474], [6.016, 4.004, -14.474], [2.009, 4.004, -14.474], [4.013, 6.009, -14.434], [8.021, 2.002, -14.433], [4.013, 2.002, -14.434], [8.021, 6.009, -14.433], [8.02, 8.012, -12.986], [4.013, 8.012, -12.986], [8.02, 4.005, -12.986], [4.013, 4.005, -12.986], [4.009, 2.002, -11.319], [0.002, 6.009, -11.318], [8.016, 2.002, -11.318], [4.009, 6.01, -11.318], [2.005, 2.003, -9.914], [6.012, 2.003, -9.914], [6.012, 6.01, -9.914], [2.005, 6.01, -9.914], [6.012, 4.006, -8.498], [6.012, 8.014, -8.498], [2.005, 4.006, -8.498], [2.005, 8.014, -8.497], [4.009, 4.007, -7.083], [4.009, 0.0, -7.083], [0.001, 4.007, -7.082], [0.001, -0.0, -7.083], [4.008, 6.011, -5.664], [4.007, 2.004, -5.664], [0.0, 6.011, -5.664], [0.0, 2.003, -5.664], [6.011, 2.004, -4.25], [6.011, 6.011, -4.25], [2.004, 2.004, -4.25], [2.004, 6.011, -4.25], [6.011, 4.007, -2.834], [6.011, 8.014, -2.834], [2.004, 4.007, -2.834], [2.004, 8.014, -2.834], [0.0, 8.014, -1.417], [0.0, 4.007, -1.417], [4.007, 8.014, -1.417], [4.007, 4.007, -1.417], [0.0, 2.004, 0.0], [0.0, 6.011, 0.0], [4.007, 2.004, 0.0], [4.007, 6.011, 0.0], [2.004, 6.011, 1.417], [2.004, 2.004, 1.417], [6.011, 6.011, 1.417], [6.011, 2.004, 1.417], [2.004, 8.014, 2.834], [2.004, 4.007, 2.834], [6.011, 8.014, 2.834], [6.011, 4.007, 2.834], [4.007, 4.007, 4.25], [4.007, 8.014, 4.25], [0.0, 4.007, 4.25], [0.0, 0.0, 4.25], [4.006, 6.011, 5.662], [4.006, 2.004, 5.662], [-0.001, 6.011, 5.662], [-0.001, 2.004, 5.662], [6.01, 6.013, 7.079], [6.01, 2.006, 7.079], [2.003, 6.013, 7.08], [2.003, 2.006, 7.079], [6.01, 4.01, 8.492], [6.01, 0.003, 8.492], [2.003, 0.003, 8.492], [2.003, 4.01, 8.492], [-0.001, 0.005, 9.907], [4.007, 0.005, 9.907], [-0.001, 4.012, 9.907], [4.007, 4.013, 9.907], [4.01, 2.009, 11.309], [0.003, 6.016, 11.309], [0.003, 2.009, 11.309], [4.01, 6.016, 11.309], [6.014, 2.003, 12.975], [6.014, 6.01, 12.975], [2.007, 2.003, 12.975], [2.007, 6.01, 12.975], [4.011, 2.002, 14.421], [0.003, 2.002, 14.421], [0.003, 6.009, 14.421], [4.011, 6.009, 14.421], [6.015, 4.006, 14.462], [6.015, -0.001, 14.462], [2.008, 4.006, 14.462], [2.008, -0.001, 14.462], [0.004, -0.002, 16.009], [4.011, 4.005, 16.009], [4.011, -0.002, 16.009], [0.004, 4.005, 16.009], [4.012, 6.009, 17.59], [4.012, 2.002, 17.59], [0.004, 6.009, 17.59], [0.004, 2.002, 17.59], [6.015, 4.006, 17.577], [6.015, -0.001, 17.577], [2.008, 4.006, 17.577], [2.008, -0.001, 17.577], [2.008, 2.003, 19.148], [2.008, 6.01, 19.148], [6.015, 2.003, 19.148], [6.015, 6.01, 19.148], [2.008, 4.007, 20.705], [2.008, -0.001, 20.705], [6.016, 4.007, 20.705], [6.016, -0.001, 20.705], [4.012, 2.004, 20.72], [4.012, 6.011, 20.72], [0.005, 2.004, 20.72], [0.005, 6.011, 20.72]]}}, {"contact_face": "(110)", "contact_strains_percent": [1.8, -4.0], "area_angstrom2": 96.3, "formula": "Al53Pt28Se55Zn48", "electron_barrier_eV": 0.97, "hole_barrier_eV": 1.32, "interface_energy_J_per_m2": 1.0, "rough_electron_barriers_at_the_semiconductors_upper_and_lower_faces_from_the_field_in_its_middle_eV": [0.75, 1.19], "k_mesh": [6, 2, 1], "largest_force_eV_per_angstrom": 0.115, "relaxation_settled": true, "thickest_mixed_layer_angstrom": 0.9, "contact_atoms": 81, "contact_atoms_over_3.6_angstrom_from_the_semiconductors": 57, "structure_from_the_learned_potential": {"lattice_angstrom": [[4.007, 4.007, 0.0], [-12.022, 12.022, 0.0], [-2.229, -0.208, 39.312]], "species": ["Al", "Pt", "Al", "Al", "Al", "Pt", "Al", "Pt", "Al", "Al", "Al", "Pt", "Al", "Pt", "Al", "Se", "Pt", "Al", "Al", "Al", "Pt", "Pt", "Al", "Al", "Zn", "Se", "Se", "Se", "Se", "Se", "Se", "Zn", "Zn", "Zn", "Zn", "Zn", "Se", "Se", "Se", "Se", "Se", "Se", "Zn", "Zn", "Zn", "Zn", "Zn", "Zn", "Se", "Se", "Se", "Se", "Se", "Se", "Zn", "Zn", "Zn", "Zn", "Zn", "Zn", "Se", "Se", "Se", "Se", "Se", "Se", "Zn", "Zn", "Zn", "Zn", "Zn", "Zn", "Se", "Se", "Se", "Se", "Se", "Se", "Zn", "Zn", "Zn", "Zn", "Zn", "Zn", "Se", "Se", "Se", "Se", "Se", "Se", "Zn", "Zn", "Zn", "Zn", "Zn", "Zn", "Se", "Se", "Se", "Se", "Se", "Se", "Zn", "Zn", "Zn", "Zn", "Zn", "Zn", "Se", "Se", "Se", "Se", "Se", "Se", "Zn", "Zn", "Zn", "Zn", "Zn", "Zn", "Se", "Se", "Se", "Se", "Se", "Se", "Al", "Al", "Al", "Al", "Pt", "Al", "Pt", "Pt", "Al", "Pt", "Al", "Pt", "Pt", "Al", "Pt", "Al", "Pt", "Al", "Al", "Al", "Al", "Al", "Al", "Al", "Al", "Al", "Al", "Al", "Al", "Al", "Pt", "Pt", "Pt", "Pt", "Al", "Al", "Al", "Al", "Al", "Al", "Al", "Al", "Pt", "Pt", "Pt", "Pt", "Al", "Al", "Al", "Al", "Al", "Al", "Al", "Al", "Pt", "Pt", "Pt", "Pt"], "cartesian_positions_angstrom": [[-5.335, 8.067, -15.587], [-2.877, 7.484, -15.574], [-3.366, 10.038, -15.546], [0.744, 2.047, -15.598], [-0.341, 6.995, -15.468], [-8.78, 13.603, -15.481], [2.745, 4.089, -15.494], [-5.815, 10.589, -15.404], [-8.322, 11.088, -15.405], [-6.29, 13.096, -15.353], [-2.356, 4.981, -15.424], [0.182, 4.501, -15.37], [1.38, 5.77, -13.622], [-6.231, 7.13, -13.537], [-7.706, 14.798, -13.523], [-1.867, 8.574, -13.551], [-0.186, 1.2, -13.504], [-4.744, 11.561, -13.348], [-6.785, 9.484, -13.444], [-9.697, 12.602, -13.345], [-3.285, 4.093, -13.306], [-9.312, 10.03, -13.222], [-0.81, 3.912, -13.072], [-4.052, 7.908, -12.592], [-6.455, 12.79, -11.228], [-8.65, 13.895, -11.486], [-0.012, 5.89, -11.464], [-7.52, 10.482, -11.377], [-3.733, 5.892, -11.293], [-3.98, 10.015, -11.27], [-0.174, 2.266, -11.224], [-5.84, 5.95, -9.983], [1.87, 5.904, -9.868], [-1.875, 5.952, -9.764], [1.737, 1.992, -9.632], [-5.879, 9.943, -9.609], [-10.073, 11.873, -8.635], [-6.008, 12.148, -8.68], [-1.938, 8.009, -8.494], [-1.998, 3.934, -8.446], [-5.973, 7.873, -8.461], [2.002, 4.022, -8.377], [-8.089, 12.061, -7.24], [-4.073, 12.082, -7.129], [-11.896, 11.986, -7.072], [-3.962, 8.021, -7.048], [-3.976, 4.02, -7.024], [-0.002, 3.976, -7.0], [-8.006, 10.062, -5.717], [-8.014, 13.984, -5.676], [-3.998, 6.024, -5.645], [-4.014, 10.054, -5.698], [-0.001, 1.967, -5.637], [-0.009, 6.013, -5.646], [-2.004, 10.018, -4.25], [-6.011, 10.018, -4.25], [2.004, 6.011, -4.25], [-2.004, 6.011, -4.25], [-6.011, 14.025, -4.25], [2.004, 2.004, -4.25], [-6.011, 8.014, -2.834], [-6.011, 12.022, -2.834], [-2.004, 4.007, -2.834], [-2.004, 8.014, -2.834], [-10.018, 12.022, -2.834], [2.004, 4.007, -2.834], [0.0, 8.014, -1.417], [-4.007, 8.014, -1.417], [4.007, 4.007, -1.417], [0.0, 4.007, -1.417], [-4.007, 12.022, -1.417], [-8.014, 12.022, -1.417], [-4.007, 6.011, 0.0], [-4.007, 10.018, 0.0], [0.0, 2.004, 0.0], [0.0, 6.011, 0.0], [-8.014, 10.018, 0.0], [-8.014, 14.025, 0.0], [2.004, 6.011, 1.417], [-2.004, 6.011, 1.417], [-6.011, 14.025, 1.417], [2.004, 2.004, 1.417], [-2.004, 10.018, 1.417], [-6.011, 10.018, 1.417], [-2.004, 4.007, 2.834], [-2.004, 8.014, 2.834], [-10.018, 12.022, 2.834], [2.004, 4.007, 2.834], [-6.011, 8.014, 2.834], [-6.011, 12.022, 2.834], [4.007, 4.007, 4.25], [0.0, 4.007, 4.25], [-4.007, 12.022, 4.25], [-8.014, 12.022, 4.25], [0.0, 8.014, 4.25], [-4.007, 8.014, 4.25], [-0.042, 2.006, 5.675], [-0.029, 6.008, 5.669], [-7.995, 10.018, 5.688], [-8.048, 14.022, 5.667], [-3.992, 6.008, 5.683], [-3.969, 10.027, 5.684], [-6.031, 13.986, 7.038], [-5.967, 10.067, 7.08], [1.96, 2.031, 7.069], [1.956, 6.006, 7.077], [-1.966, 10.023, 7.105], [-2.004, 5.977, 7.111], [-10.092, 11.996, 8.413], [-5.905, 8.061, 8.495], [-6.0, 12.047, 8.56], [-1.936, 7.988, 8.524], [1.902, 4.029, 8.522], [-2.05, 3.964, 8.564], [-8.125, 12.013, 9.826], [-12.053, 12.086, 9.839], [-7.914, 8.09, 9.867], [-3.919, 7.999, 9.938], [-0.077, 4.015, 9.99], [-0.005, 7.918, 10.04], [-8.48, 14.042, 11.097], [-3.596, 10.094, 11.212], [-7.92, 10.108, 11.372], [-0.133, 1.926, 11.458], [-3.868, 5.988, 11.398], [-0.13, 5.925, 11.542], [-5.74, 6.242, 12.989], [-2.031, 6.035, 13.142], [1.847, 2.544, 13.058], [-5.084, 13.274, 13.419], [-7.514, 13.866, 13.391], [-6.925, 11.32, 13.385], [1.646, 5.054, 13.221], [-4.496, 10.807, 13.446], [3.944, 4.313, 13.512], [-2.844, 8.278, 13.922], [-0.733, 8.626, 15.189], [-2.144, 4.353, 15.153], [-5.194, 7.266, 15.258], [0.411, 4.046, 15.106], [1.112, 1.481, 15.289], [-8.451, 12.881, 15.43], [-8.024, 10.362, 15.425], [-10.5, 10.904, 15.416], [-5.526, 9.771, 15.403], [-7.626, 7.849, 15.463], [-1.45, 1.922, 15.361], [-2.802, 6.64, 15.69], [0.006, 0.403, 17.393], [-3.097, 3.336, 17.339], [-6.086, 6.263, 17.423], [-9.038, 9.334, 17.538], [-1.048, 5.235, 17.378], [-4.145, 8.311, 17.477], [-7.064, 11.39, 17.556], [2.018, 2.383, 17.49], [-1.594, 7.76, 17.511], [-4.586, 10.808, 17.557], [-7.508, 13.92, 17.557], [1.465, 4.838, 17.376], [0.43, 3.844, 19.511], [-2.606, 6.77, 19.608], [-5.597, 9.778, 19.624], [-8.541, 12.876, 19.639], [-4.593, 4.765, 19.613], [-7.598, 7.839, 19.633], [-10.554, 10.886, 19.678], [-1.542, 1.805, 19.514], [-5.114, 7.265, 19.577], [-8.073, 10.358, 19.656], [0.97, 1.348, 19.572], [-2.084, 4.282, 19.544], [-3.085, 3.326, 21.735], [-6.09, 6.254, 21.716], [-9.067, 9.347, 21.775], [-0.034, 0.354, 21.708], [-4.101, 8.279, 21.676], [-7.091, 11.385, 21.754], [1.972, 2.354, 21.688], [-1.064, 5.254, 21.713], [-4.592, 10.803, 21.704], [-7.557, 13.883, 21.79], [1.45, 4.835, 21.625], [-1.595, 7.756, 21.742]]}, "structure_relaxed_in_r2scan": {"lattice_angstrom": [[4.007, 4.007, 0.0], [-12.022, 12.022, 0.0], [-2.225, -0.22, 39.24]], "species": ["Al", "Pt", "Al", "Al", "Al", "Pt", "Al", "Pt", "Al", "Al", "Al", "Pt", "Al", "Pt", "Al", "Se", "Pt", "Al", "Al", "Al", "Pt", "Pt", "Al", "Al", "Zn", "Se", "Se", "Se", "Se", "Se", "Se", "Zn", "Zn", "Zn", "Zn", "Zn", "Se", "Se", "Se", "Se", "Se", "Se", "Zn", "Zn", "Zn", "Zn", "Zn", "Zn", "Se", "Se", "Se", "Se", "Se", "Se", "Zn", "Zn", "Zn", "Zn", "Zn", "Zn", "Se", "Se", "Se", "Se", "Se", "Se", "Zn", "Zn", "Zn", "Zn", "Zn", "Zn", "Se", "Se", "Se", "Se", "Se", "Se", "Zn", "Zn", "Zn", "Zn", "Zn", "Zn", "Se", "Se", "Se", "Se", "Se", "Se", "Zn", "Zn", "Zn", "Zn", "Zn", "Zn", "Se", "Se", "Se", "Se", "Se", "Se", "Zn", "Zn", "Zn", "Zn", "Zn", "Zn", "Se", "Se", "Se", "Se", "Se", "Se", "Zn", "Zn", "Zn", "Zn", "Zn", "Zn", "Se", "Se", "Se", "Se", "Se", "Se", "Al", "Al", "Al", "Al", "Pt", "Al", "Pt", "Pt", "Al", "Pt", "Al", "Pt", "Pt", "Al", "Pt", "Al", "Pt", "Al", "Al", "Al", "Al", "Al", "Al", "Al", "Al", "Al", "Al", "Al", "Al", "Al", "Pt", "Pt", "Pt", "Pt", "Al", "Al", "Al", "Al", "Al", "Al", "Al", "Al", "Pt", "Pt", "Pt", "Pt", "Al", "Al", "Al", "Al", "Al", "Al", "Al", "Al", "Pt", "Pt", "Pt", "Pt"], "cartesian_positions_angstrom": [[-5.355, 8.075, -15.537], [-2.908, 7.465, -15.512], [-3.4, 10.031, -15.522], [0.75, 2.06, -15.644], [-0.364, 6.963, -15.433], [-8.796, 13.642, -15.458], [2.73, 4.108, -15.518], [-5.826, 10.595, -15.383], [-8.322, 11.13, -15.374], [-6.315, 13.11, -15.34], [-2.353, 4.956, -15.379], [0.176, 4.495, -15.341], [1.398, 5.76, -13.634], [-6.306, 7.13, -13.507], [-7.708, 14.83, -13.531], [-1.836, 8.572, -13.513], [-0.177, 1.236, -13.548], [-4.811, 11.583, -13.329], [-6.823, 9.484, -13.452], [-9.687, 12.603, -13.346], [-3.295, 4.048, -13.268], [-9.326, 10.063, -13.236], [-0.827, 3.921, -13.063], [-4.059, 7.844, -12.649], [-6.471, 12.72, -11.338], [-8.641, 13.899, -11.497], [-0.016, 5.905, -11.453], [-7.526, 10.452, -11.358], [-3.733, 5.872, -11.276], [-3.968, 9.956, -11.276], [-0.163, 2.277, -11.229], [-5.841, 5.938, -9.991], [1.872, 5.907, -9.889], [-1.874, 5.972, -9.751], [1.743, 1.991, -9.648], [-5.841, 9.948, -9.603], [-10.067, 11.882, -8.622], [-5.993, 12.153, -8.666], [-1.94, 8.017, -8.464], [-1.989, 3.938, -8.439], [-5.975, 7.873, -8.458], [2.009, 4.024, -8.383], [-8.068, 12.059, -7.254], [-4.078, 12.081, -7.13], [-11.892, 11.986, -7.074], [-3.97, 8.023, -7.051], [-3.968, 4.02, -7.025], [0.004, 3.975, -7.007], [-8.004, 10.063, -5.706], [-8.012, 13.985, -5.67], [-3.997, 6.024, -5.638], [-4.012, 10.051, -5.686], [0.001, 1.97, -5.633], [-0.007, 6.011, -5.639], [-2.004, 10.018, -4.25], [-6.011, 10.018, -4.25], [2.004, 6.011, -4.25], [-2.004, 6.011, -4.25], [-6.011, 14.025, -4.25], [2.004, 2.004, -4.25], [-6.011, 8.014, -2.834], [-6.011, 12.022, -2.834], [-2.004, 4.007, -2.834], [-2.004, 8.014, -2.834], [-10.018, 12.022, -2.834], [2.004, 4.007, -2.834], [0.0, 8.014, -1.417], [-4.007, 8.014, -1.417], [4.007, 4.007, -1.417], [0.0, 4.007, -1.417], [-4.007, 12.022, -1.417], [-8.014, 12.022, -1.417], [-4.007, 6.011, 0.0], [-4.007, 10.018, 0.0], [0.0, 2.004, 0.0], [0.0, 6.011, 0.0], [-8.014, 10.018, 0.0], [-8.014, 14.025, 0.0], [2.004, 6.011, 1.417], [-2.004, 6.011, 1.417], [-6.011, 14.025, 1.417], [2.004, 2.004, 1.417], [-2.004, 10.018, 1.417], [-6.011, 10.018, 1.417], [-2.004, 4.007, 2.834], [-2.004, 8.014, 2.834], [-10.018, 12.022, 2.834], [2.004, 4.007, 2.834], [-6.011, 8.014, 2.834], [-6.011, 12.022, 2.834], [4.007, 4.007, 4.25], [0.0, 4.007, 4.25], [-4.007, 12.022, 4.25], [-8.014, 12.022, 4.25], [0.0, 8.014, 4.25], [-4.007, 8.014, 4.25], [-0.041, 2.007, 5.672], [-0.028, 6.008, 5.662], [-8.002, 10.02, 5.684], [-8.055, 14.022, 5.666], [-3.993, 6.009, 5.674], [-3.973, 10.03, 5.675], [-6.04, 13.989, 7.046], [-5.97, 10.076, 7.083], [1.956, 2.039, 7.089], [1.955, 6.009, 7.086], [-1.971, 10.021, 7.108], [-2.007, 5.982, 7.114], [-10.105, 11.998, 8.424], [-5.909, 8.066, 8.476], [-6.013, 12.056, 8.559], [-1.946, 7.994, 8.516], [1.893, 4.036, 8.528], [-2.062, 3.975, 8.551], [-8.14, 12.002, 9.849], [-12.065, 12.092, 9.871], [-7.914, 8.106, 9.856], [-3.931, 8.013, 9.94], [-0.102, 4.034, 10.002], [-0.018, 7.924, 10.047], [-8.473, 14.037, 11.117], [-3.623, 10.118, 11.172], [-7.906, 10.102, 11.393], [-0.141, 1.943, 11.454], [-3.889, 6.006, 11.403], [-0.138, 5.949, 11.54], [-5.773, 6.246, 12.96], [-2.034, 6.073, 13.164], [1.854, 2.565, 13.044], [-5.06, 13.252, 13.447], [-7.484, 13.864, 13.427], [-6.865, 11.302, 13.404], [1.709, 5.069, 13.195], [-4.427, 10.746, 13.515], [3.976, 4.298, 13.555], [-2.835, 8.311, 14.004], [-0.722, 8.614, 15.237], [-2.139, 4.337, 15.124], [-5.205, 7.239, 15.275], [0.41, 4.061, 15.052], [1.157, 1.508, 15.272], [-8.414, 12.871, 15.46], [-7.997, 10.363, 15.41], [-10.462, 10.908, 15.45], [-5.523, 9.755, 15.452], [-7.626, 7.868, 15.513], [-1.412, 1.94, 15.36], [-2.819, 6.586, 15.726], [0.013, 0.418, 17.358], [-3.111, 3.322, 17.321], [-6.082, 6.217, 17.444], [-9.034, 9.331, 17.53], [-1.05, 5.204, 17.361], [-4.143, 8.294, 17.485], [-7.046, 11.406, 17.558], [2.042, 2.386, 17.484], [-1.606, 7.723, 17.521], [-4.573, 10.793, 17.566], [-7.5, 13.941, 17.565], [1.461, 4.826, 17.306], [0.406, 3.828, 19.452], [-2.635, 6.73, 19.607], [-5.62, 9.761, 19.614], [-8.527, 12.865, 19.637], [-4.603, 4.745, 19.61], [-7.608, 7.85, 19.636], [-10.531, 10.903, 19.67], [-1.515, 1.794, 19.434], [-5.143, 7.249, 19.576], [-8.072, 10.364, 19.634], [0.991, 1.354, 19.534], [-2.102, 4.249, 19.523], [-3.111, 3.324, 21.714], [-6.11, 6.224, 21.722], [-9.054, 9.328, 21.747], [-0.028, 0.35, 21.67], [-4.113, 8.263, 21.674], [-7.092, 11.382, 21.735], [1.992, 2.356, 21.653], [-1.073, 5.241, 21.676], [-4.602, 10.78, 21.683], [-7.534, 13.884, 21.773], [1.456, 4.826, 21.529], [-1.622, 7.744, 21.735]]}}, {"contact_face": "(100)", "contact_strains_percent": [-4.0, -4.0], "area_angstrom2": 80.3, "formula": "Al47Pt24Se47Zn40", "electron_barrier_eV": 0.64, "hole_barrier_eV": 1.65, "interface_energy_J_per_m2": 0.99, "k_mesh": [4, 4, 1], "largest_force_eV_per_angstrom": 0.069, "relaxation_settled": true, "thickest_mixed_layer_angstrom": 0.4, "contact_atoms": 71, "contact_atoms_over_3.6_angstrom_from_the_semiconductors": 48, "structure_from_the_learned_potential": {"lattice_angstrom": [[4.007, 8.015, 0.0], [-8.015, 4.007, 0.0], [-2.641, 1.044, 40.341]], "species": ["Al", "Al", "Al", "Al", "Al", "Al", "Al", "Al", "Al", "Al", "Pt", "Pt", "Pt", "Pt", "Pt", "Al", "Al", "Al", "Al", "Se", "Al", "Al", "Al", "Se", "Se", "Se", "Se", "Se", "Se", "Zn", "Zn", "Zn", "Zn", "Zn", "Se", "Se", "Se", "Se", "Se", "Zn", "Zn", "Zn", "Zn", "Zn", "Se", "Se", "Se", "Se", "Se", "Zn", "Zn", "Zn", "Zn", "Zn", "Se", "Se", "Se", "Se", "Se", "Zn", "Zn", "Zn", "Zn", "Zn", "Se", "Se", "Se", "Se", "Se", "Zn", "Zn", "Zn", "Zn", "Zn", "Se", "Se", "Se", "Se", "Se", "Zn", "Zn", "Zn", "Zn", "Zn", "Se", "Se", "Se", "Se", "Se", "Zn", "Zn", "Zn", "Zn", "Zn", "Se", "Se", "Se", "Se", "Se", "Zn", "Zn", "Zn", "Zn", "Zn", "Se", "Se", "Se", "Se", "Pt", "Pt", "Se", "Pt", "Pt", "Al", "Al", "Al", "Al", "Al", "Al", "Al", "Al", "Al", "Al", "Pt", "Pt", "Pt", "Pt", "Pt", "Al", "Al", "Al", "Al", "Al", "Al", "Al", "Al", "Al", "Al", "Pt", "Pt", "Pt", "Pt", "Pt", "Al", "Al", "Al", "Al", "Al", "Al", "Al", "Al", "Al", "Al", "Pt", "Pt", "Pt", "Pt", "Pt"], "cartesian_positions_angstrom": [[-1.862, 4.299, -16.562], [1.098, 3.761, -16.695], [-2.092, 1.444, -16.434], [-4.178, 7.348, -16.471], [-1.314, 7.059, -16.43], [-7.358, 4.977, -16.392], [1.483, 6.479, -16.36], [-4.665, 4.54, -16.351], [-0.949, 9.802, -16.302], [-3.779, 10.127, -16.273], [-0.409, 2.838, -15.077], [-3.045, 5.847, -14.912], [0.352, 8.152, -14.893], [-5.539, 8.658, -14.72], [-6.228, 3.385, -14.613], [0.312, 1.056, -13.533], [-1.174, 6.783, -13.495], [-4.309, 10.41, -13.494], [-1.339, 9.419, -13.428], [-1.911, 4.069, -13.427], [-4.435, 4.241, -13.118], [-3.825, 7.68, -13.132], [0.753, 4.066, -12.986], [2.093, 8.155, -13.048], [0.015, 5.966, -11.412], [-4.154, 2.265, -11.393], [0.266, 2.206, -11.323], [-4.087, 5.961, -11.324], [-3.982, 9.623, -11.204], [-1.989, 2.028, -10.135], [-1.975, 5.909, -9.955], [2.025, 6.053, -9.92], [-1.998, 10.036, -9.851], [-5.934, 6.052, -9.726], [2.015, 8.089, -8.612], [-2.012, 3.94, -8.545], [-1.976, 7.952, -8.543], [1.998, 4.078, -8.431], [-6.03, 4.004, -8.438], [0.023, 8.009, -7.122], [-3.965, 8.021, -7.07], [3.962, 8.034, -7.075], [-0.028, 4.01, -7.064], [-3.995, 3.986, -7.066], [0.004, 9.993, -5.679], [-4.001, 6.006, -5.678], [-4.007, 10.031, -5.676], [-0.012, 2.009, -5.663], [0.001, 6.025, -5.681], [2.004, 6.011, -4.25], [-2.004, 2.004, -4.25], [-2.004, 6.011, -4.25], [-2.004, 10.018, -4.25], [-6.011, 6.011, -4.25], [2.004, 8.014, -2.834], [-2.004, 4.007, -2.834], [-2.004, 8.014, -2.834], [-6.011, 4.007, -2.834], [-6.011, 8.014, -2.834], [-4.007, 8.014, -1.417], [0.0, 0.0, -1.417], [0.0, 4.007, -1.417], [0.0, 8.014, -1.417], [-4.007, 4.007, -1.417], [-4.007, 10.018, 0.0], [0.0, 2.004, 0.0], [0.0, 6.011, 0.0], [0.0, 10.018, 0.0], [-4.007, 6.011, 0.0], [-2.004, 6.011, 1.417], [-2.004, 10.018, 1.417], [-6.011, 6.011, 1.417], [2.004, 6.011, 1.417], [-2.004, 2.004, 1.417], [-2.004, 8.014, 2.834], [-6.011, 4.007, 2.834], [-6.011, 8.014, 2.834], [2.004, 8.014, 2.834], [-2.004, 4.007, 2.834], [0.0, 4.007, 4.25], [0.0, 8.014, 4.25], [-4.007, 4.007, 4.25], [-4.007, 8.014, 4.25], [0.0, 0.0, 4.25], [-0.003, 6.01, 5.69], [-0.002, 10.01, 5.67], [-3.987, 6.012, 5.678], [-4.033, 10.017, 5.677], [-0.002, 2.011, 5.67], [-2.018, 9.997, 7.059], [-6.002, 6.029, 7.062], [-2.005, 2.002, 7.07], [-1.992, 5.986, 7.107], [1.987, 6.032, 7.108], [-6.014, 4.004, 8.435], [-2.038, 8.006, 8.527], [-5.982, 8.02, 8.53], [2.09, 8.041, 8.56], [-2.095, 3.977, 8.562], [-0.035, 3.545, 9.651], [0.03, 8.481, 9.644], [-7.853, 3.949, 10.031], [-4.178, 4.062, 10.034], [-4.007, 8.013, 10.075], [0.356, 2.013, 11.407], [-0.356, 10.004, 11.408], [-4.314, 10.045, 11.432], [-3.703, 5.979, 11.432], [-5.62, 6.699, 13.024], [-2.392, 9.324, 13.018], [-0.002, 5.998, 13.023], [-3.171, 3.596, 13.112], [-0.837, 0.405, 13.109], [-4.001, 8.009, 14.419], [1.251, 4.309, 14.528], [-1.245, 7.703, 14.515], [-2.005, 2.0, 14.572], [-3.636, 10.797, 14.556], [-4.368, 5.232, 14.563], [0.779, 1.605, 14.56], [-4.791, 2.399, 14.564], [-1.628, 4.801, 14.596], [1.632, 7.206, 14.589], [-6.01, 4.012, 16.065], [2.788, 5.554, 16.072], [-2.768, 6.46, 16.083], [-0.399, 3.231, 16.106], [0.393, 8.777, 16.093], [-3.612, 10.807, 17.634], [-2.014, 2.002, 17.656], [-4.395, 5.223, 17.64], [1.204, 4.394, 17.687], [-1.192, 7.623, 17.706], [0.803, 1.598, 17.666], [-1.616, 4.819, 17.679], [-3.987, 8.026, 17.674], [1.602, 7.18, 17.645], [-4.808, 2.41, 17.65], [-5.586, 6.812, 19.23], [0.006, 6.0, 19.24], [-2.387, 9.25, 19.248], [-0.82, 0.375, 19.201], [-3.234, 3.6, 19.24], [0.811, 1.572, 20.703], [-1.604, 4.798, 20.764], [-4.019, 8.065, 20.788], [1.599, 7.207, 20.792], [-4.807, 2.405, 20.867], [1.225, 4.411, 20.812], [-1.178, 7.634, 20.789], [-3.619, 10.828, 20.79], [-2.031, 1.972, 20.771], [-4.416, 5.208, 20.798], [2.804, 5.674, 22.404], [0.43, 8.774, 22.425], [-6.079, 4.027, 22.38], [-0.371, 3.118, 22.283], [-2.809, 6.471, 22.322]]}, "structure_relaxed_in_r2scan": {"lattice_angstrom": [[4.007, 8.015, 0.0], [-8.015, 4.007, 0.0], [-2.639, 1.051, 40.386]], "species": ["Al", "Al", "Al", "Al", "Al", "Al", "Al", "Al", "Al", "Al", "Pt", "Pt", "Pt", "Pt", "Pt", "Al", "Al", "Al", "Al", "Se", "Al", "Al", "Al", "Se", "Se", "Se", "Se", "Se", "Se", "Zn", "Zn", "Zn", "Zn", "Zn", "Se", "Se", "Se", "Se", "Se", "Zn", "Zn", "Zn", "Zn", "Zn", "Se", "Se", "Se", "Se", "Se", "Zn", "Zn", "Zn", "Zn", "Zn", "Se", "Se", "Se", "Se", "Se", "Zn", "Zn", "Zn", "Zn", "Zn", "Se", "Se", "Se", "Se", "Se", "Zn", "Zn", "Zn", "Zn", "Zn", "Se", "Se", "Se", "Se", "Se", "Zn", "Zn", "Zn", "Zn", "Zn", "Se", "Se", "Se", "Se", "Se", "Zn", "Zn", "Zn", "Zn", "Zn", "Se", "Se", "Se", "Se", "Se", "Zn", "Zn", "Zn", "Zn", "Zn", "Se", "Se", "Se", "Se", "Pt", "Pt", "Se", "Pt", "Pt", "Al", "Al", "Al", "Al", "Al", "Al", "Al", "Al", "Al", "Al", "Pt", "Pt", "Pt", "Pt", "Pt", "Al", "Al", "Al", "Al", "Al", "Al", "Al", "Al", "Al", "Al", "Pt", "Pt", "Pt", "Pt", "Pt", "Al", "Al", "Al", "Al", "Al", "Al", "Al", "Al", "Al", "Al", "Pt", "Pt", "Pt", "Pt", "Pt"], "cartesian_positions_angstrom": [[-1.87, 4.292, -16.567], [1.11, 3.75, -16.684], [-2.095, 1.412, -16.455], [-4.165, 7.348, -16.446], [-1.317, 7.05, -16.441], [-7.342, 4.964, -16.393], [1.488, 6.474, -16.395], [-4.662, 4.525, -16.331], [-0.962, 9.789, -16.298], [-3.79, 10.126, -16.258], [-0.413, 2.793, -15.113], [-3.03, 5.858, -14.897], [0.335, 8.13, -14.914], [-5.546, 8.692, -14.736], [-6.214, 3.369, -14.605], [0.319, 1.046, -13.538], [-1.202, 6.816, -13.487], [-4.274, 10.398, -13.47], [-1.262, 9.444, -13.426], [-1.912, 4.022, -13.42], [-4.418, 4.242, -13.124], [-3.868, 7.645, -13.171], [0.704, 4.091, -13.014], [2.128, 8.142, -13.044], [0.007, 5.987, -11.398], [-4.14, 2.273, -11.358], [0.254, 2.223, -11.325], [-4.095, 5.963, -11.319], [-3.98, 9.626, -11.169], [-1.976, 2.018, -10.153], [-1.984, 5.903, -9.963], [2.018, 6.061, -9.923], [-2.005, 10.049, -9.846], [-5.94, 6.06, -9.739], [2.013, 8.092, -8.588], [-2.01, 3.938, -8.534], [-1.976, 7.953, -8.532], [1.994, 4.078, -8.416], [-6.027, 4.019, -8.422], [0.017, 8.01, -7.126], [-3.964, 8.021, -7.08], [3.962, 8.035, -7.079], [-0.033, 4.01, -7.068], [-3.988, 3.989, -7.071], [0.003, 9.997, -5.668], [-4.0, 6.008, -5.668], [-4.007, 10.03, -5.667], [-0.011, 2.01, -5.652], [0.001, 6.024, -5.669], [2.004, 6.011, -4.25], [-2.004, 2.004, -4.25], [-2.004, 6.011, -4.25], [-2.004, 10.018, -4.25], [-6.011, 6.011, -4.25], [2.004, 8.014, -2.834], [-2.004, 4.007, -2.834], [-2.004, 8.014, -2.834], [-6.011, 4.007, -2.834], [-6.011, 8.014, -2.834], [-4.007, 8.014, -1.417], [0.0, 0.0, -1.417], [0.0, 4.007, -1.417], [0.0, 8.014, -1.417], [-4.007, 4.007, -1.417], [-4.007, 10.018, 0.0], [0.0, 2.004, 0.0], [0.0, 6.011, 0.0], [0.0, 10.018, 0.0], [-4.007, 6.011, 0.0], [-2.004, 6.011, 1.417], [-2.004, 10.018, 1.417], [-6.011, 6.011, 1.417], [2.004, 6.011, 1.417], [-2.004, 2.004, 1.417], [-2.004, 8.014, 2.834], [-6.011, 4.007, 2.834], [-6.011, 8.014, 2.834], [2.004, 8.014, 2.834], [-2.004, 4.007, 2.834], [0.0, 4.007, 4.25], [0.0, 8.014, 4.25], [-4.007, 4.007, 4.25], [-4.007, 8.014, 4.25], [0.0, 0.0, 4.25], [0.0, 6.01, 5.676], [-0.001, 10.01, 5.656], [-3.986, 6.011, 5.665], [-4.029, 10.017, 5.665], [0.001, 2.011, 5.656], [-2.019, 9.995, 7.062], [-5.996, 6.031, 7.062], [-2.004, 2.002, 7.066], [-1.986, 5.989, 7.106], [1.987, 6.028, 7.107], [-6.012, 4.005, 8.416], [-2.035, 8.004, 8.509], [-5.975, 8.02, 8.51], [2.088, 8.037, 8.533], [-2.086, 3.982, 8.534], [-0.032, 3.529, 9.635], [0.035, 8.491, 9.636], [-7.849, 3.952, 10.031], [-4.174, 4.055, 10.028], [-4.003, 8.008, 10.083], [0.342, 2.002, 11.391], [-0.332, 10.018, 11.393], [-4.333, 10.042, 11.396], [-3.676, 5.972, 11.399], [-5.602, 6.676, 13.014], [-2.405, 9.34, 13.012], [-0.008, 6.007, 12.995], [-3.198, 3.599, 13.135], [-0.823, 0.404, 13.113], [-4.004, 8.011, 14.412], [1.252, 4.289, 14.507], [-1.249, 7.72, 14.507], [-2.0, 1.998, 14.57], [-3.645, 10.796, 14.576], [-4.374, 5.234, 14.6], [0.781, 1.608, 14.582], [-4.799, 2.392, 14.594], [-1.646, 4.809, 14.609], [1.641, 7.199, 14.585], [-6.021, 4.007, 16.056], [2.781, 5.534, 16.056], [-2.771, 6.485, 16.078], [-0.4, 3.234, 16.084], [0.4, 8.77, 16.08], [-3.612, 10.801, 17.631], [-2.017, 2.003, 17.648], [-4.405, 5.221, 17.629], [1.198, 4.38, 17.693], [-1.192, 7.634, 17.716], [0.799, 1.594, 17.663], [-1.616, 4.819, 17.671], [-3.995, 8.031, 17.69], [1.611, 7.172, 17.639], [-4.804, 2.414, 17.645], [-5.585, 6.802, 19.247], [0.006, 6.003, 19.23], [-2.386, 9.253, 19.267], [-0.819, 0.378, 19.205], [-3.234, 3.608, 19.252], [0.805, 1.575, 20.731], [-1.588, 4.79, 20.797], [-4.019, 8.059, 20.832], [1.592, 7.21, 20.798], [-4.8, 2.402, 20.898], [1.222, 4.411, 20.811], [-1.185, 7.62, 20.798], [-3.626, 10.826, 20.795], [-2.014, 1.987, 20.78], [-4.413, 5.204, 20.817], [2.788, 5.689, 22.438], [0.449, 8.762, 22.449], [-6.098, 4.023, 22.421], [-0.344, 3.119, 22.335], [-2.8, 6.456, 22.358]]}}], "notes_on_the_results": {"notes": ["in cells 1, 2, 3 and 4 the two interfaces together are rich in the semiconductor's anions, as the search could choose among a face's endings and add atoms; a real contact with fewer to draw on could have another barrier", "the search could add or remove atoms at the chemical potentials given, as if from a reservoir, and the interface energy includes what that gained; had the two crystals been their only source, with pure elements left over, the same cells would give 1.63 J/m², or less if those elements reacted in turn", "the calculated gap is 0.2 to 0.4 eV narrower than the measured one"]}, "run_times": ["structure search with the learned potential PET-MAD, 4 runs (120 to 184 atoms): 380 to 612 s each on 16 vCPUs (Intel Xeon).", "r²SCAN relaxation in our DFT code, 4 runs (120 to 184 atoms): 88 to 308 s each on 16 vCPUs (AMD EPYC).", "r²SCAN single point in our DFT code (181 atoms): 234 s on 60 vCPUs (AMD EPYC).", "r²SCAN single point in our DFT code (120 atoms): 467 s on 16 vCPUs (Intel Xeon).", "r²SCAN single point in our DFT code, 2 runs (158 to 184 atoms): 164 to 183 s each on 60 vCPUs (AMD EPYC)."]}